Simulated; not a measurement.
{"material": "amorphous Zr₀.₆Hf₀.₄O₂ on Si", "family": "amorphous insulators on silicon, germanium and other cubic channels", "design": {"channel": "Si", "host": "Zr", "guest": "Hf", "share": 0.4, "nitrogen": 0}, "what": "one periodic stack of amorphous Zr₀.₆Hf₀.₄O₂ and Si(001), with two interfaces", "formula": "Hf14Zr21O86Si88", "method": "A stack is periodic, with two abrupt interfaces on Si(001), and has no native oxide, interlayer, hydrogen or fixed charge. The insulator has just enough extra anions to take the electrons of the faces' cut bonds. The insulator was melted and quenched between the faces by the learned potential PET-MAD, with every mass set to 25 u, under restraints that keep the channel whole, its back bonds free of anions, the anions apart and the film unpolarised. Then r²SCAN relaxed it for up to about eight steps at one k-point, with the channel's inner planes held, and lined up the two sides by the potentials at their atoms. The insulator's edges are medians over 6 cells of the glass alone, which PET-MAD quenched and r²SCAN relaxed. They are from PBE0 with 1/ε∞ of exact exchange, in one snapshot of PET-MAD's zero-point and 300 K vibrations. The channel's edges are HSE06's at r²SCAN's lattice, with the valence edge raised as spin–orbit coupling raises r²SCAN's. The code is our DFT code, but for the channel's lattice and spin–orbit shift and the glass's ε∞, which are VASP's.", "check_against_measurements": {"summary": "This method failed its check, against internal photoemission from one group on 12 channels and photoemission from seven groups on silicon. Between channels, a change in the insulator's conduction edge over the channel's valence edge was 0.68 eV off (root mean square), where 0.5 was allowed and predicting no change gives 0.70. A change of insulator was 0.69 eV off for electrons, against 0.64, and 0.87 for holes, against 0.92. Without silica, both were about twice as far off as predicting no change. Against internal photoemission, the conduction edges of insulators other than silica lay 0.5 eV too low on silicon, on average, and 0.5 eV too high on germanium. Barriers for holes were 0.7 eV too high on average, and Al₂O₃'s and HfO₂'s on silicon 0.9 to 2.3 eV too high. Nine of the alloy channels weren't compared, SiGe among them. The channel's gap, which the barrier for electrons subtracts, is unchecked, as are the density, the permittivity and the bonds.", "properties": {}}, "caveats": ["The potential feels no long-range field, and it sets where the ions near the interface end up, and so the interface's dipole. Melting eight pairs again in r²SCAN moved their mean barriers by up to 0.7 eV, and the standard errors leave that out.", "A stack has a gap if r²SCAN gives it over 0.3 eV at its one k-point. The others are averaged in, and the mean is unsound if they are the majority.", "By our own rule, a cell is partly crystallised if its cations' strongest Bragg peak is over half a perfect crystal's. Glassy ones have 0.15 to 0.4 of it, and some lie between.", "The hybrid's gaps of these glasses can miss those of real films by about 2 eV either way. Silica's is 9.9 eV against a measured 8.9 (Afanas'ev and Stesmans, 2000)."], "why_null": "On silicon, melts by this potential put the conduction edges of Al₂O₃, AlN and ZrO₂ 0.9 to 1.7 eV below those from internal photoemission, so such melts' barriers are left null where the cations are mostly Al or mostly Zr.", "against_photoemission": "This very pair wasn't compared. In the check's ZrO₂ on Si, the insulator's conduction edge over the channel's valence edge is 0.57 eV below the median of 3 series of measurements (whose values span 1.0 eV), and the barrier for holes is 0.30 eV above the median of 3 series of measurements (whose values span 0.6 eV). This design may miss by another amount.", "this_stack": {"electron_barrier_ev": null, "hole_barrier_ev": null, "r2scan_gap_at_one_k_point_ev": 1.246}, "mean_of_all_stacks": {"electron_barrier_ev": null, "hole_barrier_ev": null, "percent_with_a_gap": 100.0}, "partly_crystallised": false, "strongest_bragg_peak_of_the_cations": 0.266, "mean_atom_of_the_channel_faces": {"bonds_to_insulator_anions": 2.0, "bonds_to_insulator_cations": 0.0, "bonds_along_the_face": 0.0, "share_with_under_four_bonds": 0.0}, "largest_force_left_ev_angstrom": 0.074, "quench_ps": 13.8, "structure_from_learned_potential": {"lattice_angstrom": [[10.88, 0.0, 0.0], [0.0, 10.88, 0.0], [0.0, 0.0, 28.934]], "sites_fractional": [["Si", 0.9714, 0.9886, 0.462], ["Si", 0.2736, 0.2631, 0.4753], ["Si", 0.9846, 0.4699, 0.4682], ["Si", 0.2594, 0.7656, 0.4741], ["Si", 0.4816, 0.9597, 0.4741], ["Si", 0.7656, 0.2768, 0.473], ["Si", 0.4791, 0.4769, 0.473], ["Si", 0.7781, 0.7707, 0.4689], ["Si", 0.128, 0.3619, 0.4242], ["Si", 0.3817, 0.1187, 0.429], ["Si", 0.1239, 0.8743, 0.4236], ["Si", 0.371, 0.623, 0.4269], ["Si", 0.6234, 0.3781, 0.4246], ["Si", 0.8592, 0.1302, 0.4211], ["Si", 0.6233, 0.8651, 0.4231], ["Si", 0.8796, 0.6207, 0.4242], ["Si", 0.9978, 0.246, 0.376], ["Si", 0.2523, 0.0015, 0.3782], ["Si", 0.0014, 0.7477, 0.3763], ["Si", 0.2474, 0.4985, 0.3779], ["Si", 0.5011, 0.2469, 0.3784], ["Si", 0.7412, 0.998, 0.3756], ["Si", 0.4958, 0.7433, 0.3768], ["Si", 0.7485, 0.5015, 0.3769], ["Si", 0.125, 0.125, 0.329], ["Si", 0.375, 0.375, 0.329], ["Si", 0.125, 0.625, 0.329], ["Si", 0.375, 0.875, 0.329], ["Si", 0.625, 0.125, 0.329], ["Si", 0.875, 0.375, 0.329], ["Si", 0.625, 0.625, 0.329], ["Si", 0.875, 0.875, 0.329], ["Si", 0.0, 0.0, 0.282], ["Si", 0.25, 0.25, 0.282], ["Si", 0.0, 0.5, 0.282], ["Si", 0.25, 0.75, 0.282], ["Si", 0.5, 0.0, 0.282], ["Si", 0.75, 0.25, 0.282], ["Si", 0.5, 0.5, 0.282], ["Si", 0.75, 0.75, 0.282], ["Si", 0.125, 0.375, 0.235], ["Si", 0.375, 0.125, 0.235], ["Si", 0.125, 0.875, 0.235], ["Si", 0.375, 0.625, 0.235], ["Si", 0.625, 0.375, 0.235], ["Si", 0.875, 0.125, 0.235], ["Si", 0.625, 0.875, 0.235], ["Si", 0.875, 0.625, 0.235], ["Si", 0.0, 0.25, 0.188], ["Si", 0.25, 0.0, 0.188], ["Si", 0.0, 0.75, 0.188], ["Si", 0.25, 0.5, 0.188], ["Si", 0.5, 0.25, 0.188], ["Si", 0.75, 0.0, 0.188], ["Si", 0.5, 0.75, 0.188], ["Si", 0.75, 0.5, 0.188], ["Si", 0.125, 0.125, 0.141], ["Si", 0.375, 0.375, 0.141], ["Si", 0.125, 0.625, 0.141], ["Si", 0.375, 0.875, 0.141], ["Si", 0.625, 0.125, 0.141], ["Si", 0.875, 0.375, 0.141], ["Si", 0.625, 0.625, 0.141], ["Si", 0.875, 0.875, 0.141], ["Si", 0.0027, 0.9962, 0.0923], ["Si", 0.2513, 0.2538, 0.0934], ["Si", 0.996, 0.5021, 0.0946], ["Si", 0.2521, 0.752, 0.0919], ["Si", 0.4963, 0.003, 0.0919], ["Si", 0.7528, 0.25, 0.0945], ["Si", 0.4967, 0.5012, 0.0928], ["Si", 0.7449, 0.7582, 0.0934], ["Si", 0.1228, 0.3797, 0.048], ["Si", 0.3802, 0.1379, 0.044], ["Si", 0.1386, 0.8834, 0.0423], ["Si", 0.3705, 0.6229, 0.043], ["Si", 0.6346, 0.3826, 0.0486], ["Si", 0.8708, 0.1194, 0.0469], ["Si", 0.619, 0.8791, 0.043], ["Si", 0.876, 0.6353, 0.0492], ["Si", 0.0194, 0.2283, 0.0059], ["Si", 0.2413, 0.0397, 0.9927], ["Si", 0.0179, 0.7396, 0.0024], ["Si", 0.2152, 0.5237, 0.9971], ["Si", 0.5308, 0.2483, 0.0002], ["Si", 0.7238, 0.0265, 0.996], ["Si", 0.5157, 0.7285, 0.9969], ["Si", 0.7334, 0.5329, 0.0023], ["O", 0.8781, 0.8806, 0.4796], ["O", 0.3561, 0.0119, 0.7025], ["O", 0.245, 0.47, 0.9459], ["O", 0.5588, 0.088, 0.7368], ["O", 0.1812, 0.1222, 0.8469], ["O", 0.8721, 0.3802, 0.6897], ["Hf", 0.1066, 0.1005, 0.562], ["O", 0.3915, 0.0823, 0.5933], ["O", 0.3816, 0.515, 0.86], ["O", 0.5825, 0.41, 0.8281], ["Hf", 0.4165, 0.9456, 0.7661], ["O", 0.1378, 0.6957, 0.6963], ["Zr", 0.2112, 0.1281, 0.685], ["O", 0.5136, 0.3561, 0.5929], ["O", 0.3751, 0.2225, 0.6632], ["Zr", 0.4863, 0.3695, 0.8869], ["Hf", 0.973, 0.5811, 0.8242], ["O", 0.3565, 0.8776, 0.4907], ["Hf", 0.1887, 0.8054, 0.8258], ["Zr", 0.5135, 0.0563, 0.6629], ["Zr", 0.8697, 0.3685, 0.9137], ["O", 0.0015, 0.0166, 0.6094], ["O", 0.4876, 0.8192, 0.7138], ["O", 0.218, 0.7153, 0.5248], ["O", 0.6982, 0.1009, 0.8117], ["O", 0.8788, 0.3725, 0.4855], ["O", 0.0574, 0.5209, 0.5132], ["O", 0.3892, 0.1079, 0.803], ["O", 0.9763, 0.2137, 0.7993], ["Zr", 0.8346, 0.0438, 0.6447], ["O", 0.1615, 0.2233, 0.6158], ["O", 0.0012, 0.4483, 0.8733], ["O", 0.7052, 0.2393, 0.5224], ["O", 0.5243, 0.1995, 0.8629], ["O", 0.3311, 0.5663, 0.7364], ["O", 0.7883, 0.5573, 0.8074], ["Zr", 0.8879, 0.8648, 0.899], ["Hf", 0.6906, 0.086, 0.8821], ["Hf", 0.2522, 0.2584, 0.8014], ["O", 0.1332, 0.4112, 0.687], ["O", 0.1209, 0.1282, 0.9897], ["O", 0.3428, 0.8943, 0.853], ["Hf", 0.6997, 0.2908, 0.588], ["O", 0.2933, 0.0356, 0.9403], ["Zr", 0.5068, 0.8245, 0.882], ["O", 0.4705, 0.7679, 0.9453], ["O", 0.7259, 0.7347, 0.5192], ["O", 0.0589, 0.8892, 0.8667], ["Zr", 0.8497, 0.599, 0.6205], ["Zr", 0.0046, 0.3288, 0.6437], ["O", 0.5391, 0.6738, 0.8365], ["Hf", 0.7158, 0.9751, 0.7537], ["O", 0.1123, 0.6303, 0.9858], ["Zr", 0.6528, 0.8479, 0.5674], ["O", 0.4112, 0.3412, 0.7768], ["O", 0.2371, 0.2186, 0.5286], ["Hf", 0.3406, 0.72, 0.6941], ["O", 0.0109, 0.1726, 0.6862], ["Hf", 0.7746, 0.4926, 0.7411], ["O", 0.6498, 0.1609, 0.6351], ["O", 0.3143, 0.2921, 0.8752], ["Zr", 0.3548, 0.2604, 0.5969], ["O", 0.8777, 0.7196, 0.8538], ["O", 0.4863, 0.6361, 0.6565], ["Hf", 0.0177, 0.0485, 0.8246], ["Zr", 0.4646, 0.5263, 0.7908], ["Zr", 0.8992, 0.2391, 0.7388], ["O", 0.7402, 0.4699, 0.5973], ["Zr", 0.373, 0.8862, 0.5756], ["O", 0.7929, 0.6108, 0.686], ["O", 0.7376, 0.2591, 0.896], ["O", 0.1322, 0.9449, 0.7824], ["O", 0.7433, 0.7832, 0.7485], ["O", 0.3748, 0.3711, 0.4857], ["O", 0.539, 0.9643, 0.5263], ["O", 0.6251, 0.1377, 0.9835], ["O", 0.9675, 0.2823, 0.9574], ["O", 0.9015, 0.9523, 0.7752], ["O", 0.9498, 0.7958, 0.9574], ["Hf", 0.0897, 0.8588, 0.6289], ["O", 0.7676, 0.9709, 0.5878], ["O", 0.6243, 0.6275, 0.9869], ["O", 0.7203, 0.3204, 0.7569], ["O", 0.682, 0.9327, 0.6819], ["O", 0.1806, 0.4344, 0.8041], ["O", 0.7088, 0.7248, 0.6174], ["O", 0.8726, 0.2266, 0.6071], ["O", 0.8002, 0.1058, 0.7141], ["O", 0.6972, 0.8479, 0.8731], ["O", 0.0041, 0.485, 0.6052], ["O", 0.6033, 0.5786, 0.7477], ["O", 0.3076, 0.7922, 0.7678], ["O", 0.1412, 0.9482, 0.6881], ["Zr", 0.1419, 0.5308, 0.7349], ["Zr", 0.0263, 0.853, 0.7333], ["O", 0.8762, 0.0392, 0.871], ["O", 0.009, 0.7131, 0.5963], ["O", 0.2763, 0.7866, 0.6284], ["O", 0.0207, 0.0708, 0.5049], ["O", 0.531, 0.5234, 0.5217], ["Zr", 0.1371, 0.5887, 0.5675], ["Hf", 0.6413, 0.7425, 0.6851], ["Hf", 0.3555, 0.087, 0.8777], ["O", 0.5228, 0.0018, 0.8981], ["O", 0.7661, 0.9858, 0.9442], ["O", 0.9636, 0.4873, 0.7612], ["O", 0.5174, 0.9038, 0.6209], ["O", 0.2996, 0.4993, 0.5868], ["O", 0.1488, 0.6429, 0.8597], ["Zr", 0.7054, 0.7277, 0.8142], ["O", 0.5742, 0.8924, 0.7971], ["O", 0.4942, 0.3252, 0.954], ["O", 0.788, 0.489, 0.9524], ["O", 0.0602, 0.7059, 0.7811], ["Zr", 0.207, 0.4747, 0.8783], ["Zr", 0.5681, 0.2298, 0.79], ["Zr", 0.4767, 0.5571, 0.5877], ["O", 0.1901, 0.9443, 0.5716], ["O", 0.476, 0.733, 0.5638], ["O", 0.1894, 0.1988, 0.7443], ["O", 0.9278, 0.8684, 0.6728]]}, "structure_after_r2scan": {"lattice_angstrom": [[10.88, 0.0, 0.0], [0.0, 10.88, 0.0], [0.0, 0.0, 28.934]], "sites_fractional": [["Si", 0.9771, 0.9848, 0.4635], ["Si", 0.2671, 0.2727, 0.4729], ["Si", 0.9818, 0.471, 0.4665], ["Si", 0.2605, 0.756, 0.4727], ["Si", 0.4782, 0.9588, 0.473], ["Si", 0.7679, 0.274, 0.4726], ["Si", 0.4808, 0.4766, 0.4717], ["Si", 0.7768, 0.7743, 0.4703], ["Si", 0.1255, 0.3673, 0.4219], ["Si", 0.3757, 0.1192, 0.43], ["Si", 0.1237, 0.8685, 0.424], ["Si", 0.3739, 0.6207, 0.4253], ["Si", 0.6246, 0.3747, 0.4248], ["Si", 0.8644, 0.1271, 0.4226], ["Si", 0.6235, 0.867, 0.4233], ["Si", 0.8754, 0.623, 0.4249], ["Si", 0.997, 0.2454, 0.3755], ["Si", 0.2507, 0.9988, 0.3783], ["Si", 0.9994, 0.7463, 0.3761], ["Si", 0.2482, 0.4993, 0.3764], ["Si", 0.499, 0.2455, 0.3785], ["Si", 0.7433, 0.9992, 0.3759], ["Si", 0.4975, 0.7447, 0.3762], ["Si", 0.748, 0.5006, 0.3768], ["Si", 0.125, 0.125, 0.329], ["Si", 0.375, 0.375, 0.329], ["Si", 0.125, 0.625, 0.329], ["Si", 0.375, 0.875, 0.329], ["Si", 0.625, 0.125, 0.329], ["Si", 0.875, 0.375, 0.329], ["Si", 0.625, 0.625, 0.329], ["Si", 0.875, 0.875, 0.329], ["Si", 0.0, 0.0, 0.282], ["Si", 0.25, 0.25, 0.282], ["Si", 0.0, 0.5, 0.282], ["Si", 0.25, 0.75, 0.282], ["Si", 0.5, 0.0, 0.282], ["Si", 0.75, 0.25, 0.282], ["Si", 0.5, 0.5, 0.282], ["Si", 0.75, 0.75, 0.282], ["Si", 0.125, 0.375, 0.235], ["Si", 0.375, 0.125, 0.235], ["Si", 0.125, 0.875, 0.235], ["Si", 0.375, 0.625, 0.235], ["Si", 0.625, 0.375, 0.235], ["Si", 0.875, 0.125, 0.235], ["Si", 0.625, 0.875, 0.235], ["Si", 0.875, 0.625, 0.235], ["Si", 0.0, 0.25, 0.188], ["Si", 0.25, 0.0, 0.188], ["Si", 0.0, 0.75, 0.188], ["Si", 0.25, 0.5, 0.188], ["Si", 0.5, 0.25, 0.188], ["Si", 0.75, 0.0, 0.188], ["Si", 0.5, 0.75, 0.188], ["Si", 0.75, 0.5, 0.188], ["Si", 0.125, 0.125, 0.141], ["Si", 0.375, 0.375, 0.141], ["Si", 0.125, 0.625, 0.141], ["Si", 0.375, 0.875, 0.141], ["Si", 0.625, 0.125, 0.141], ["Si", 0.875, 0.375, 0.141], ["Si", 0.625, 0.625, 0.141], ["Si", 0.875, 0.875, 0.141], ["Si", 0.004, 0.9956, 0.0922], ["Si", 0.2527, 0.2524, 0.0937], ["Si", 0.998, 0.5005, 0.0947], ["Si", 0.252, 0.7516, 0.092], ["Si", 0.4981, 0.0019, 0.0921], ["Si", 0.7538, 0.249, 0.0945], ["Si", 0.4978, 0.5001, 0.0931], ["Si", 0.7465, 0.7568, 0.0936], ["Si", 0.1258, 0.3786, 0.0479], ["Si", 0.3821, 0.1365, 0.0443], ["Si", 0.1393, 0.8828, 0.0416], ["Si", 0.3717, 0.6222, 0.0434], ["Si", 0.6354, 0.381, 0.0487], ["Si", 0.8736, 0.1201, 0.0466], ["Si", 0.6217, 0.8788, 0.0429], ["Si", 0.8781, 0.6339, 0.0495], ["Si", 0.0232, 0.2281, 0.0057], ["Si", 0.2439, 0.0395, 0.9934], ["Si", 0.0204, 0.7364, 0.0025], ["Si", 0.2188, 0.5222, 0.9974], ["Si", 0.5329, 0.2457, 0.0005], ["Si", 0.7273, 0.0262, 0.9965], ["Si", 0.5174, 0.728, 0.9982], ["Si", 0.7344, 0.5324, 0.0036], ["O", 0.8797, 0.8808, 0.4819], ["O", 0.3631, 0.0092, 0.7069], ["O", 0.2518, 0.4695, 0.9459], ["O", 0.5675, 0.0869, 0.7395], ["O", 0.189, 0.1167, 0.8492], ["O", 0.88, 0.3691, 0.694], ["Hf", 0.1324, 0.0859, 0.5611], ["O", 0.3248, 0.0774, 0.569], ["O", 0.3839, 0.517, 0.8597], ["O", 0.588, 0.4119, 0.83], ["Hf", 0.4239, 0.9427, 0.7696], ["O", 0.1427, 0.6997, 0.6974], ["Zr", 0.2218, 0.1204, 0.6822], ["O", 0.51, 0.3454, 0.5892], ["O", 0.3854, 0.1833, 0.6481], ["Zr", 0.4867, 0.3726, 0.8877], ["Hf", 0.98, 0.583, 0.824], ["O", 0.3562, 0.87, 0.4896], ["Hf", 0.1956, 0.8041, 0.8267], ["Zr", 0.5247, 0.05, 0.6678], ["Zr", 0.8738, 0.3736, 0.9143], ["O", 0.0184, 0.0214, 0.6118], ["O", 0.4951, 0.8182, 0.7147], ["O", 0.2275, 0.6975, 0.5237], ["O", 0.7044, 0.1007, 0.813], ["O", 0.8779, 0.3731, 0.4848], ["O", 0.0534, 0.5206, 0.5123], ["O", 0.3942, 0.1087, 0.8043], ["O", 0.029, 0.2131, 0.7933], ["Zr", 0.8422, 0.0407, 0.6425], ["O", 0.1642, 0.2268, 0.6156], ["O", 0.0065, 0.451, 0.8738], ["O", 0.7101, 0.2368, 0.5229], ["O", 0.5299, 0.2015, 0.8647], ["O", 0.3382, 0.5669, 0.7362], ["O", 0.7959, 0.5529, 0.8092], ["Zr", 0.8915, 0.8635, 0.8994], ["Hf", 0.6969, 0.088, 0.8835], ["Hf", 0.2433, 0.2537, 0.8003], ["O", 0.1331, 0.4282, 0.6827], ["O", 0.1236, 0.1283, 0.9878], ["O", 0.3515, 0.8951, 0.8518], ["Hf", 0.6981, 0.286, 0.5885], ["O", 0.3015, 0.034, 0.9413], ["Zr", 0.5132, 0.8216, 0.8832], ["O", 0.4718, 0.7663, 0.9462], ["O", 0.7237, 0.7391, 0.521], ["O", 0.0657, 0.8891, 0.8672], ["Zr", 0.8441, 0.5964, 0.6179], ["Zr", 0.0104, 0.3253, 0.6442], ["O", 0.5429, 0.673, 0.837], ["Hf", 0.7245, 0.9757, 0.754], ["O", 0.1144, 0.6271, 0.9855], ["Zr", 0.6449, 0.8496, 0.5686], ["O", 0.4167, 0.3435, 0.7798], ["O", 0.2156, 0.2464, 0.5258], ["Hf", 0.3484, 0.7216, 0.694], ["O", 0.0276, 0.1748, 0.6902], ["Hf", 0.7845, 0.4869, 0.7425], ["O", 0.6486, 0.1558, 0.6343], ["O", 0.3165, 0.2934, 0.8739], ["Zr", 0.3441, 0.2643, 0.5872], ["O", 0.886, 0.7257, 0.8507], ["O", 0.4909, 0.6335, 0.6577], ["Hf", 0.0271, 0.0455, 0.826], ["Zr", 0.4678, 0.5258, 0.7918], ["Zr", 0.9066, 0.2283, 0.7399], ["O", 0.7216, 0.4703, 0.5986], ["Zr", 0.3601, 0.8776, 0.5711], ["O", 0.798, 0.6009, 0.6848], ["O", 0.7474, 0.2593, 0.896], ["O", 0.1404, 0.9453, 0.7828], ["O", 0.7614, 0.7849, 0.7501], ["O", 0.3772, 0.3712, 0.4854], ["O", 0.536, 0.9621, 0.5253], ["O", 0.6284, 0.1365, 0.9827], ["O", 0.9718, 0.2864, 0.9576], ["O", 0.9118, 0.9726, 0.773], ["O", 0.9515, 0.789, 0.9568], ["Hf", 0.0914, 0.8499, 0.6289], ["O", 0.7706, 0.9659, 0.5878], ["O", 0.6254, 0.6265, 0.9878], ["O", 0.7303, 0.3168, 0.7608], ["O", 0.684, 0.9255, 0.6823], ["O", 0.1842, 0.4343, 0.804], ["O", 0.7067, 0.7272, 0.6197], ["O", 0.8687, 0.2257, 0.6114], ["O", 0.8027, 0.1047, 0.7105], ["O", 0.702, 0.8368, 0.8757], ["O", 0.9914, 0.4732, 0.6021], ["O", 0.615, 0.5835, 0.7494], ["O", 0.3157, 0.79, 0.7695], ["O", 0.1489, 0.9433, 0.6884], ["Zr", 0.1487, 0.5341, 0.7343], ["Zr", 0.0337, 0.8547, 0.7333], ["O", 0.8812, 0.0376, 0.8702], ["O", 0.012, 0.7013, 0.5979], ["O", 0.2788, 0.7837, 0.6293], ["O", 0.0352, 0.0635, 0.5056], ["O", 0.531, 0.5252, 0.5208], ["Zr", 0.1362, 0.5772, 0.5669], ["Hf", 0.6486, 0.7333, 0.6885], ["Hf", 0.3625, 0.0885, 0.8786], ["O", 0.5306, 0.0001, 0.8972], ["O", 0.7725, 0.9868, 0.9443], ["O", 0.971, 0.4945, 0.7608], ["O", 0.4992, 0.9283, 0.6161], ["O", 0.3036, 0.4864, 0.5861], ["O", 0.1552, 0.6429, 0.8601], ["Zr", 0.7105, 0.7232, 0.8144], ["O", 0.5865, 0.889, 0.7975], ["O", 0.4938, 0.3204, 0.954], ["O", 0.7889, 0.4904, 0.9532], ["O", 0.0682, 0.7092, 0.7817], ["Zr", 0.2097, 0.4732, 0.8784], ["Zr", 0.5708, 0.2316, 0.7927], ["Zr", 0.4849, 0.5493, 0.5874], ["O", 0.1716, 0.9055, 0.567], ["O", 0.4773, 0.7288, 0.567], ["O", 0.2348, 0.2192, 0.7355], ["O", 0.9323, 0.8685, 0.6729]]}, "definitions": "The barrier for holes is the channel's valence edge less the insulator's, and that for electrons is the insulator's conduction edge less the channel's. By our own rule, the glass's valence edge passes over one filled level for every 20 anions, which in oxides usually puts it 0.2 to 0.7 eV under the highest, and with nitrogen can put it further. Its conduction edge passes over up to as many empty levels that are spread over fewer than ten atoms.", "run_times": ["r²SCAN and HSE06 on the channel's crystal in our DFT code (8 atoms): 26 s on 16 vCPUs (Intel Xeon).", "melt, quench and vibrations of the glass with PET-MAD, 6 runs (99 atoms): 1,718 to 1,877 s each on 4 vCPUs (AMD EPYC).", "r²SCAN relaxation of the glass in our DFT code, 6 runs (99 atoms): 141 to 843 s each on 16 vCPUs (AMD EPYC, Intel Xeon).", "levels of the glass in our DFT code, once with HSE06 and twice with dielectric-dependent PBE0, 6 runs (99 atoms): 269 to 452 s each on 16 vCPUs (AMD EPYC).", "melt and quench of the insulator on the channel with PET-MAD, 10 runs (209 atoms): 572 to 1,321 s each on 16 vCPUs (AMD EPYC, Intel Xeon).", "r²SCAN relaxation of the stack in our DFT code, 10 runs (209 atoms): 107 to 210 s each on 16 vCPUs (AMD EPYC, Intel Xeon)."]}